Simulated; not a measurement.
{"formula": "MnAu3In", "space_group": "P2_1/m", "property": "altermagnetism and spin splitting", "method": {"name": "r²SCAN", "program": "dft", "known_error": "Its classing of a given order agreed with a second analysis for all 137 antiferromagnets in our tests, so it is as sure as the calculated order and structure."}, "notes": ["The values leave out spin–orbit coupling.", "The remaining notes are on the crystal's structure and ground state.", "r²SCAN can give a metal moments that are too large, or that the real one lacks, and can choose the wrong order."], "structure": {"cell": {"a": 5.956, "b": 3.69, "c": 8.728, "beta": 100.89}, "sites": [["Mn", "2e", 0.0404, 0.25, 0.2479], ["Au", "2e", 0.1606, 0.25, 0.5919], ["Au", "2e", 0.6473, 0.25, 0.6102], ["Au", "2e", 0.8091, 0.25, 0.9495], ["In", "2e", 0.5465, 0.25, 0.1878]], "relaxed_in": "r²SCAN", "starting_structure": "a calculated one from the Alexandria database"}, "values": {"is_altermagnet": false, "largest_spin_moment_within_a_sphere_μB": 4.16}, "ground_state": {"method": "r²SCAN", "program": "dft", "energy_above_hull_meV_per_atom": 79, "magnetic_order": "antiferromagnetic"}, "notes_on_the_results": {"notes": ["In the calculated order, spins are parallel out to 4.88 Å, and opposed in all of the Mn–Mn pairs at 5.96 Å and in all at 6.61 Å. The real crystal's pattern can be another.", "It isn't an altermagnet, since a translation takes one spin's atoms to the other's, which makes the two spins' bands the same at every k-point. None of the orders that were searched is one."]}}